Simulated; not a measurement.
{"formula": "Mg2Ag5Ga4", "space_group": "Immm", "property": "optical response and colour of a metal", "method": {"name": "r²SCAN", "program": "dft", "known_error": "In our tests on 21 metals, its reflectance near 633 nm missed the measured one by 4 percentage points in the median, but by 19 to 28 in copper, TiN and AuAl₂, and in an earlier test by 38 in VN."}, "notes": ["The spectrum is that of independent particles, without local fields or spin–orbit coupling. The free electrons' damping isn't calculated, but taken as 0.1 eV. The transitions between bands are smeared by 0.1 eV, and their lifetimes, which would smooth peaks and dips, are left out.", "A reflectance is a flat surface's at normal incidence, and the colour is that of its mirror reflection in daylight. They and ε are means over polarisations. The film is free-standing and has that mean ε, and the sunlight is AM1.5G. The sphere is far smaller than the wavelength, and a value for a range is a mean over photon energy.", "r²SCAN puts the filled d bands of Ag too high, so any transitions from them begin too low, in a true metal by some tenths of an eV.", "The lowest plasmon is taken as the first energy at which ε₁ rises through zero with an ε₂ under 2, or under 5 if that zero is sharp. The strongest peak of energy loss can lie far higher. Over 8 eV ε₁ often grazes zero, so the plasmon can be many eV wide, and another zero could have counted. Its energy hasn't been tested against measurement."], "structure": {"cell": {"a": 5.44, "b": 8.533, "c": 8.86}, "sites": [["Mg", "4i", 0, 0, 0.254], ["Ag", "2b", 0, 0.5, 0.5], ["Ag", "8n", 0.2514, 0.3058, 0], ["Ga", "8l", 0, 0.3361, 0.2542]], "relaxed_in": "r²SCAN", "starting_structure": "a calculated one from the Alexandria database"}, "values": {"unscreened_plasma_energy_of_free_electrons_eV": 5.7, "least_unscreened_plasma_energy_over_polarisations_eV": 4.88, "polarisation_of_plasmon_and_onset": "along b", "lowest_plasmon_eV": 10.04, "interband_onset_eV": null, "reflectance_percent": {"450 nm": 68, "550 nm": 68, "633 nm": 67, "650 nm": 67}, "permittivity_at_633_nm": {"ε1": -13, "ε2": 24}, "interband_ε2": {"0.5 eV": 82, "0.75 eV": 61, "1 eV": 49, "1.25 eV": 38, "1.5 eV": 24, "2 eV": 23, "3 eV": 11, "5 eV": 3.3}, "plasmonic_quality_−ε1/ε2_at_633_nm": 0.53, "colour_CIELAB": {"L*": 86, "a*": -1, "b*": 0, "C*": 1}, "sunlight_absorbed_by_an_opaque_piece_percent": 28, "daylight_through_a_10_nm_film_percent": 19, "width_of_hyperbolic_range_eV": 0.0, "absorption_of_a_small_sphere_in_water_um2_per_um3": {"400 to 700 nm": 13, "700 to 1350 nm": 3.5}, "mean_interband_ε2_from_800_to_2500_nm": 49}, "ground_state": {"method": "r²SCAN", "program": "dft", "energy_above_hull_meV_per_atom": 82, "magnetic_order": "none"}, "notes_on_the_results": {"notes": ["The free electrons' plasma energy is 5.70 eV (4.9 along a, 6.1 along b and 6.0 along c). The plasmon is given for light polarised along b, where the crystal conducts best. With the transitions between bands, the lowest plasmon lies at 10.04 eV, where that polarisation's ε₁ rises through zero and ε₂, with the free electrons' part, is 1.3.", "For light polarised along b, the ε₂ of the transitions between bands is already over 1 at 0.3 eV, the lowest energy that is looked at, so no onset is given. A clear window, in which it stays under 1 just above the plasmon, is looked for only where the plasmon lies under 5 eV.", "At 633 nm, depending on the polarisation, it reflects 71% along a, 69% along b and 61% along c, a contrast of 10 points.", "The absorption of a small sphere of it in water has no strong, clear peak between 0.5 and 5 eV, but rises to 156 μm² per μm³ by 5 eV. The sphere's plasmon needs ε₁ near −3.5 and a small ε₂.", "The remaining notes are on the crystal's structure and ground state.", "The crystal's relaxation began in space group C2/m with 11 atoms in the primitive cell, and ended within 0.03 Å of the higher symmetry of space group Immm."]}, "run_times": {"this_property": ["r²SCAN single point with independent-particle optics (11 atoms, 288 k-points, 144-point k-mesh for the optics, 146 bands, k·p interpolation between the k-points): 3.3 min on 4 vCPUs (Intel Xeon)."]}}